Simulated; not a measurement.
{"formula": "FeSi", "space_group": "P2_13", "property": "vacancy", "of": {"defect": "Si vacancy", "charge": 0}, "method": {"name": "r²SCAN supercell, relaxed in a fixed cell", "program": "dft", "known_error": "In 25 pure metals the vacancy's energy was 0.3 eV from the measured one on average and up to 1.1 eV off; no alloy or metallic compound was checked, and of magnetic compounds only two oxides, whose O vacancies were 0.3 and 0.9 eV too high."}, "notes": ["It is in an antiferromagnetic supercell of 80 atoms that repeats every 9.8 Å.", "In the compound the chemical potential of Si is at most its element's, and wherever it is lower, the vacancy costs less by as much.", "The remaining notes are on the crystal's structure and ground state.", "r²SCAN can give a metal moments that are too large, or that the real one lacks, and can choose the wrong order."], "caution": "The crystal's structure or ground state is in some doubt; see the notes after the results.", "values": {"formation_energy_with_its_atom_put_in_its_element_eV": 2.28, "the_same_with_no_atom_moved_eV": 2.46, "element_as": "Si (space group Fd-3m)", "change_of_net_moment_muB": 2.2}, "structure": {"cell": {"a": 4.445}, "sites": [["Fe", "4a", 0.1109, 0.1109, 0.1109], ["Si", "4a", 0.4052, 0.4052, 0.4052]], "relaxed_in": "r²SCAN", "starting_structure": "a calculated one from the Materials Project"}, "ground_state": {"method": "r²SCAN", "program": "dft", "energy_above_hull_meV_per_atom": 0, "magnetic_order": "antiferromagnetic", "kind_of_order_is_decided_in_this_method": false}, "notes_on_the_results": {"notes": ["A magnetic order or a slight distortion makes its Si atoms unlike, and this is the cheapest that was calculated.", "Relaxing moves the nearest atoms: 7 Fe by between 0.10 Å inwards and 0.05 Å outwards; 1 Si by 0.05 Å inwards.", "A learned potential (PET-OMat) gave DFT its first guesses, and found no other low minimum by pushing the atoms around this vacancy. Also relaxed: another Si, 0.33 eV higher (its largest move is Si's 0.09 Å).", "The remaining notes are on the crystal's structure and ground state.", "The magnetic order is undecided, since the lowest states are too close to rank with confidence.", "In its magnetic order, a distortion strains the crystal by up to 1.5% and shifts atoms by up to 0.05 Å, which is averaged out in the structure that is given."]}, "run_times": {"this_property": ["The learned potential PET-OMat, relaxations of a supercell with a vacancy (79 atoms, 2 defect positions): 29 s on 16 vCPUs (Intel Xeon).", "r²SCAN relaxation in a fixed cell, 3 runs (3×3×3 k-mesh, spin-polarised): from 4.7 min (80 atoms, 5 steps) to 11 min (79 atoms, 12 steps) on 16 vCPUs (AMD EPYC), summing to 23 min.", "r²SCAN single point, 4 runs (spin-polarised): from 18 s (16 atoms, 135 k-points) to 4.5 min (79 atoms, 3×3×3 k-mesh) on 16 vCPUs (AMD EPYC), summing to 10 min.", "r²SCAN single point (79 atoms, 180 k-points, spin-polarised): 10 min on 32 vCPUs (AMD EPYC).", "Together these used 15 vCPU-hours.", "Its runs, timed or not, include those on the perfect crystal, but not any shared ones behind its element's energy."]}}